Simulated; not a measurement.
{"formula": "RbSb", "space_group": "P2_1/c", "property": "Mössbauer parameters", "of": {"nucleus": "121Sb"}, "method": {"name": "r²SCAN+rVV10", "program": "dft", "known_error": "In our tests its isomer shifts missed 16 measured ones by 0.5 mm/s on average, and its quadrupole couplings missed 83 measured ones of various elements, three of them Sb's, by 10% in the median."}, "notes": ["The parameters are for atoms at rest. Velocities are for the γ ray of 37.13 keV. The coupling is eQVzz, for the ground level's tabulated quadrupole moment Q of −543 mb (Stone, IAEA, INDC(NDS)-0833, 2021). A site's number counts its element's sites in the structure's order.", "The isomer shift is against InSb, from the density at the nucleus by a straight line that is fitted to the measured shifts of 16 sites. In our tests that line put InSb itself at +0.47 mm/s, and not at zero. How well it ranks similar crystals hasn't been tested.", "Spin–orbit coupling is left out, which can move the gradients at and beside Sb. In our tests it moved some heavy elements' by next to nothing, and Bi's in Bi₂Se₃ by over half.", "The remaining notes are on the crystal's structure and ground state.", "Without spin–orbit coupling, a narrow gap in r²SCAN+rVV10 of a compound of Sb, Te, Hg or Tl can be too wide as well as too narrow."], "values": {"sites": {"Sb1": {"isomer_shift_mm_per_s": -0.44, "quadrupole_coupling_mm_per_s": 18.41, "Vzz_1e21_V_per_m2": -42.0, "asymmetry": 0.47, "Vzz_axis": "at 85° to its shortest bond (to Sb)"}, "Sb2": {"isomer_shift_mm_per_s": -0.4, "quadrupole_coupling_mm_per_s": 18.99, "Vzz_1e21_V_per_m2": -43.3, "asymmetry": 0.52, "Vzz_axis": "at 87° to its shortest bond (to Sb)"}}, "mean_isomer_shift_mm_per_s": -0.42}, "structure": {"cell": {"a": 7.355, "b": 7.141, "c": 13.813, "beta": 114.13}, "sites": [["Rb", "4e", 0.2153, 0.0953, 0.3337], ["Rb", "4e", 0.2416, 0.6713, 0.5298], ["Sb", "4e", 0.3279, 0.172, 0.6282], ["Sb", "4e", 0.3279, 0.5948, 0.2843]], "relaxed_in": "r²SCAN+rVV10", "starting_structure": "a measured one from the Crystallography Open Database"}, "ground_state": {"method": "r²SCAN+rVV10", "program": "dft", "energy_above_hull_meV_per_atom": 0, "magnetic_order": "none"}, "notes_on_the_results": {"notes": ["By Löwdin's projections, Sb1's valence shell holds 1.73 s and 3.86 p electrons, of which the p orbital along the axis of Vzz holds 1.69 electrons, and the two across it 1.09 each on average; Sb2's valence shell holds 1.73 s and 3.89 p electrons, of which the p orbital along the axis of Vzz holds 1.71 electrons, and the two across it 1.09 each on average. These counts move charge from anions to cations, so they compare only between sites with like neighbours, and to about 0.03 electron. In our tests such counts followed large changes of a gradient, but not always those of about 10%. In a few test crystals an s electron was worth about −19 mm/s of shift, and a p electron +1."]}, "run_times": {"this_property": ["r²SCAN+rVV10 single point with electric field gradients (16 atoms, 60 k-points): 16 s on 16 vCPUs (AMD EPYC).", "r²SCAN+rVV10 single point (16 atoms, 60 k-points): 22 s on 16 vCPUs (AMD EPYC).", "Together these used 10 vCPU-minutes."]}}